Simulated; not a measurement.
{"title": "PH₃(g) → PH₂* + H*, at the two atoms of one dimer (bare Si and bare Si) on Si(001)-2×1, with one Ge atom in the nearest like top site that isn't bonded to the site", "sort": "dissociative adsorption", "process": "epitaxy on Si from the vapour, or its doping, pretreatment or contamination", "equation": "PH₃(g) → PH₂* + H*", "surface": "Si(001)-2×1, with one Ge atom in the nearest like top site that isn't bonded to the site: rows of dimers, eight to a cell. It is clean. The site is the two atoms of one dimer (Si and Si), which are bare. In the equation, * marks a group on the surface.", "molecules": ["phosphine"], "series": [{"series": "dissociative adsorption, as a guest atom changes (reaction: PH₃(g) → PH₂* + H*; crystal: Si; face: (001)-2×1; cover of the other sites: none; at the two atoms of one dimer (bare Si and bare Si))", "what_changes": "a guest atom", "here": "with one Ge atom in the nearest like top site that isn't bonded to the site"}, {"series": "dissociative adsorption, as the reaction changes (crystal: Si; face: (001)-2×1; cover of the other sites: none; a guest atom: with one Ge atom in the nearest like top site that isn't bonded to the site; at the two atoms of one dimer (bare Si and bare Si))", "what_changes": "the reaction", "here": "PH₃(g) → PH₂* + H*"}], "method": {"slab": "The slab has 7 atomic layers, and was built at the bulk's r²SCAN+rVV10 lattice constants. Its lowest two layers are held, as is the underside's ending of H. The top's reconstruction and cover were chosen, and weren't tested against others. For this record DFT relaxed all but the 64 held atoms of the slab's 144 (GeSi₁₁₁H₃₂), in a periodic cell of 15.37 by 15.37 Å at 90° (2.36 nm²) that is 25 Å high.", "dft": "Plane-wave PAW DFT in our DFT code, with a cutoff of 510 eV (around which the plane waves fade out), the single k-point (0.25, 0.25), Gaussian smearing of 0.02 eV and a dipole correction. Each gas is one molecule in a box, at the same cutoff. Structures were converged on r²SCAN+rVV10's own forces, to 0.03 eV/Å unless a doubt says otherwise, by our optimiser, in which a learned potential only chooses the next point. Each energy is then a single point with a search for lower electronic states, magnetic ones included. The values in HSE06-D3(BJ), rev-vdW-DF2 and RPBE are such single points on r²SCAN+rVV10's structures, and not those methods' own minima or saddles. RPBE has no dispersion term, so can put a state that dispersion binds, as it does a large adsorbed molecule, far too high.", "search": "Paths were searched with the potential PET-MAD (PET-MAD-S 1.6, learned from r²SCAN without spin), with D3(BJ) added. From 2 choices of reacting atoms it relaxed 209 poses with the bonds half made, tried to climb from 19 of them to saddles, and drove the bonds from 20 other starts, and found 32 paths, repeats included. Some of those tries were on this slab with its other bare atoms of group IV capped by H, since the potential can let them catch the fragments. A saddle from there was only a first guess on the bare slab. 3 of the lowest paths were then tried in DFT. The record gives one that runs downhill from the gas if there is one, and otherwise the lowest, preferring those without side reactions. Each saddle has a negative curvature in DFT, and was followed down on both sides. A lower path, or another reaction altogether, may exist. Any barrier between the gas and the path's start wasn't searched for in DFT.", "zero_point_terms": "They are harmonic, from the vibrations of 10 atoms at and around the reacting bonds, with all the others held. Each is for r²SCAN+rVV10's own states, and needn't suit a method whose value is between others. ", "warnings": "The optimiser's points go through the program's interface for dynamics, which can warn of a trajectory's energy whenever the search jumps to an unrelated structure. A real change of electronic state at a given structure shows against its single point, and is then listed as a doubt."}, "known_errors": ["This sort of step missed our check against measurements. Against 3 measured activation energies of hydrides' and HCl's sticking on Si(001) and Ge(001), with zero-point terms added and the lowest of our mechanisms for each, r²SCAN+rVV10 was off by 0.33 eV on average (98% of their mean size), and too low in each. On the same structures the error was 0.26 eV (77%) in HSE06-D3(BJ), 0.21 eV (62%) in rev-vdW-DF2, 0.19 eV (57%) in RPBE. An apparent activation energy of sticking is only a rough measure of the saddle's energy from the gas.", "In 94 random steps of this kind, a second search with two to four times the tries found a path more than 0.1 eV lower, or one with no barrier, in 6, where barriers averaged 1.0 eV. Six slower ones hadn't ended, and neither search can find a mechanism that wasn't among its routes.", "On our structures, mostly of non-metals, VASP's single points repeated 133 of r²SCAN+rVV10's barriers to 0.008 eV on average (1% of their mean size), and 159 reaction energies to 0.012 eV (1%). A finer k-mesh moved such values by under 0.01 eV on average (under 1%), and by 0.17 eV at most.", "Energies are electronic ones, extrapolated to no smearing, with no zero-point, thermal or entropy terms and no spin–orbit coupling. They hold for this slab and coverage, and the slab's size wasn't varied for this case."], "doubts": ["Some of these results are doubtful; see the notes after them."], "reacting_bonds": {"site_and_mechanism": "PH₂ goes to a surface Si atom and H to the other", "bonds_to_form": ["P145–Si11", "H146–Si12"], "bonds_to_break": ["P145–H146"]}, "outcome": "One saddle was found on the path.", "values": [{"quantity": "barrier", "definition": "The energy of the saddle less that of the adsorbed complex. The path itself starts 0.09 eV above the latter, and no barrier between those two was calculated.", "eV": {"r²SCAN+rVV10": 0.8, "HSE06-D3(BJ)": 0.87, "rev-vdW-DF2": 0.77, "RPBE": 0.74}, "agreement": "The slab's 3 methods with dispersion span 0.10 eV, or 12% of r²SCAN+rVV10's value.", "zero_point_term_to_add_eV": {"r²SCAN+rVV10": -0.09}}, {"quantity": "saddle's energy from the gas", "definition": "The energy of the saddle less that of the reactants apart. It's negative where the saddle lies below the gas's level.", "eV": {"r²SCAN+rVV10": -0.57, "HSE06-D3(BJ)": -0.61, "rev-vdW-DF2": -0.42, "RPBE": -0.02}, "agreement": "The slab's 3 methods with dispersion agree on the sign, and span 0.19 eV, or 33% of r²SCAN+rVV10's value.", "zero_point_term_to_add_eV": {"r²SCAN+rVV10": 0.0}}, {"quantity": "reverse barrier", "definition": "The energy of the saddle less that of the path's end.", "eV": {"r²SCAN+rVV10": 1.79, "HSE06-D3(BJ)": 1.79, "rev-vdW-DF2": 1.7, "RPBE": 1.7}, "agreement": "The slab's 3 methods with dispersion span 0.09 eV, or 5% of r²SCAN+rVV10's value.", "zero_point_term_to_add_eV": {"r²SCAN+rVV10": -0.06}}, {"quantity": "adsorption energy", "definition": "The energy of the adsorbed complex less that of the reactants apart. It's negative where the gas binds, before it reacts. Only places near the reacting sites were searched.", "eV": {"r²SCAN+rVV10": -1.36, "HSE06-D3(BJ)": -1.48, "rev-vdW-DF2": -1.19, "RPBE": -0.76}, "agreement": "The slab's 3 methods with dispersion agree on the sign, and span 0.29 eV, or 21% of r²SCAN+rVV10's value. RPBE, without dispersion, has the same sign as r²SCAN+rVV10.", "zero_point_term_to_add_eV": {"r²SCAN+rVV10": 0.09}}, {"quantity": "reaction energy", "definition": "The energy of the path's end less that of the reactants apart. It's negative where the step releases energy. The product is the minimum in which this path ends, and may not be the lowest.", "eV": {"r²SCAN+rVV10": -2.36, "HSE06-D3(BJ)": -2.4, "rev-vdW-DF2": -2.12, "RPBE": -1.72}, "agreement": "The slab's 3 methods with dispersion agree on the sign, and span 0.28 eV, or 12% of r²SCAN+rVV10's value. RPBE, without dispersion, has the same sign as r²SCAN+rVV10.", "zero_point_term_to_add_eV": {"r²SCAN+rVV10": 0.06}}], "rate_constants": {"about": "log₁₀ of rates in s⁻¹ over one saddle at one site, by harmonic transition-state theory. Each takes its method's energies, and r²SCAN+rVV10's quantum vibrations of the atoms that the zero-point terms cover, with those under 50 cm⁻¹ raised to that. The spread is that of the methods with dispersion. It isn't the whole error, since tunnelling, other paths, anharmonic motion and the other atoms' entropy are left out. None is given where a barrier is too low for the theory, or from a molecule that the method binds by under 3kT. They haven't been checked against measurements, and aren't rates of growth or etching.", "tables": [{"of": "From the gas over the saddle. It's for a free site and an ideal gas at 1 Torr, and holds while adsorbed molecules mostly desorb again. None is given where they would mostly fill the site.", "rates": [{"celsius": 600, "log10_per_second": {"r²SCAN+rVV10": null, "HSE06-D3(BJ)": null, "rev-vdW-DF2": 4.5, "RPBE": 2.1}}, {"celsius": 800, "log10_per_second": {"r²SCAN+rVV10": null, "HSE06-D3(BJ)": null, "rev-vdW-DF2": 4.2, "RPBE": 2.2}}, {"celsius": 1000, "log10_per_second": {"r²SCAN+rVV10": 4.5, "HSE06-D3(BJ)": 4.7, "rev-vdW-DF2": 4.0, "RPBE": 2.3}, "spread_in_decades": 0.7}]}, {"of": "From the adsorbed complex over the saddle. The molecule can desorb instead, so this doesn't rank gases by how readily they react. ", "rates": [{"celsius": 400, "log10_per_second": {"r²SCAN+rVV10": 7.1, "HSE06-D3(BJ)": 6.6, "rev-vdW-DF2": 7.3, "RPBE": 7.5}, "spread_in_decades": 0.7}, {"celsius": 600, "log10_per_second": {"r²SCAN+rVV10": 8.4, "HSE06-D3(BJ)": 7.9, "rev-vdW-DF2": 8.5, "RPBE": 8.7}, "spread_in_decades": 0.6}, {"celsius": 800, "log10_per_second": {"r²SCAN+rVV10": 9.2, "HSE06-D3(BJ)": 8.8, "rev-vdW-DF2": 9.3, "RPBE": 9.4}, "spread_in_decades": 0.5}, {"celsius": 1000, "log10_per_second": {"r²SCAN+rVV10": 9.7, "HSE06-D3(BJ)": 9.4, "rev-vdW-DF2": 9.8, "RPBE": 9.9}, "spread_in_decades": 0.4}]}, {"of": "Backwards from the path's end over the saddle.", "rates": [{"celsius": 400, "log10_per_second": {"r²SCAN+rVV10": -0.3, "HSE06-D3(BJ)": -0.2, "rev-vdW-DF2": 0.4, "RPBE": 0.4}, "spread_in_decades": 0.7}, {"celsius": 600, "log10_per_second": {"r²SCAN+rVV10": 2.7, "HSE06-D3(BJ)": 2.8, "rev-vdW-DF2": 3.3, "RPBE": 3.2}, "spread_in_decades": 0.6}, {"celsius": 800, "log10_per_second": {"r²SCAN+rVV10": 4.6, "HSE06-D3(BJ)": 4.6, "rev-vdW-DF2": 5.1, "RPBE": 5.0}, "spread_in_decades": 0.5}, {"celsius": 1000, "log10_per_second": {"r²SCAN+rVV10": 5.9, "HSE06-D3(BJ)": 5.9, "rev-vdW-DF2": 6.3, "RPBE": 6.3}, "spread_in_decades": 0.4}]}]}, "notes": ["HSE06-D3(BJ)'s values are less sure, since the program warned of the surface before the step, the saddle, the path's end and the adsorbed complex (dispersion reference change)."], "states": {"about": "All of these are r²SCAN+rVV10's, unless a key names another method. An atom's number is its place in the cell, and a bonded neighbour is any atom within about 1.3 times the sum of the covalent radii, which at a saddle can be a mere contact. Energies count from the surface before the step, with any arriving gas far away. An imaginary wavenumber is from DFT's curvature along a direction that the optimiser's model gave, so its size is a lower limit. Stiff vibrations are the harmonic ones above 1300 cm⁻¹, of the atoms around the reacting bonds alone. Bader's charges are left out where their basins were doubtful, and on a slab with covalent bonds between like atoms, where their signs can mislead. Löwdin's are on another scale, and are too positive by the electrons that their orbitals miss, as their mean shows. A slab's gap and edges are those of the whole thin slab at its k-points, surface states and underside included, so they aren't the material's own. Those points omit Γ, so they can overstate even the slab's gap, and serve only to compare states. Where a molecule has no bound empty level, its LUMO is a state of its box. The dipole is the whole cell's, and is positive where its positive end is on top.", "in_order": [{"state": "the surface before the step", "is": "a minimum", "bonded_neighbours_Å": {"Si11": "Si23 2.32, Si27 2.33, Si12 2.34", "Si12": "Si11 2.34, Si28 2.39, Si24 2.39"}, "loewdin_charges_e": {"Si11": 0.24, "Si12": -0.13, "mean of all atoms": 0.04}, "gap_eV": {"r²SCAN+rVV10": 0.59, "HSE06-D3(BJ)": 0.97}, "band_edges_from_the_vacuum_eV": {"r²SCAN+rVV10": {"highest_filled": -5.33, "lowest_empty": -4.74}, "HSE06-D3(BJ)": {"highest_filled": -5.49, "lowest_empty": -4.53}}, "dipole_e_Å": -0.3}, {"state": "the arriving gas", "is": "a molecule of PH₃", "lengths_Å": {"P145–H146": 1.42}, "stiff_vibrations_per_cm": [2395, 2403, 2405], "bonded_neighbours_Å": {"P145": "H146 1.42, H147 1.42, H148 1.42", "H146": "P145 1.42"}, "loewdin_charges_e": {"P145": 0.06, "H146": 0.04, "mean of all atoms": 0.05}, "homo_lumo_gap_eV": {"r²SCAN+rVV10": 6.77, "HSE06-D3(BJ)": 6.92}}, {"state": "the adsorbed complex", "is": "a minimum off the path, the lowest that was found with the gas whole, which may lie at another site", "energy_eV": -1.36, "lengths_Å": {"P145–H146": 1.41, "P145–Si8": 2.29, "P145–Si24": 3.63}, "stiff_vibrations_per_cm": [2349, 2454, 2468], "bonded_neighbours_Å": {"Si8": "P145 2.29, Si20 2.36, Si24 2.36, Ge7 2.51", "Si24": "Si39 2.34, Si8 2.36, Si40 2.38, Si12 2.39", "P145": "H148 1.41, H146 1.41, H147 1.42, Si8 2.29", "H146": "P145 1.41"}, "loewdin_charges_e": {"Si8": 0.1, "Si24": 0.04, "P145": 0.47, "H146": 0.08, "mean of all atoms": 0.04}, "gap_eV": {"r²SCAN+rVV10": 0.64, "HSE06-D3(BJ)": 1.02}, "dipole_e_Å": 0.21, "other_bonds_since_the_reactants": "Si8–P145 formed"}, {"state": "the path's start", "is": "a minimum", "energy_eV": -1.27, "lengths_Å": {"P145–Si11": 2.29, "H146–Si12": 4.07, "P145–H146": 1.41}}, {"state": "the saddle", "is": "a saddle", "energy_eV": -0.57, "lengths_Å": {"P145–Si11": 2.28, "H146–Si12": 2.04, "P145–H146": 1.58}, "angles_deg": {"H146–P145–Si11": 87, "P145–H146–Si12": 115}, "imaginary_wavenumber_per_cm": 919, "stiff_vibrations_per_cm": [1484, 2303, 2444], "bonded_neighbours_Å": {"Si11": "P145 2.28, Si23 2.34, Si27 2.35, Si12 2.42", "Si12": "Si28 2.38, Si24 2.38, Si11 2.42", "P145": "H148 1.41, H147 1.43, H146 1.58, Si11 2.28", "H146": "P145 1.58"}, "loewdin_charges_e": {"Si11": 0.1, "Si12": -0.13, "P145": 0.28, "H146": 0.06, "mean of all atoms": 0.04}, "gap_eV": {"r²SCAN+rVV10": 0.63, "HSE06-D3(BJ)": 1.01}, "dipole_e_Å": 0.09}, {"state": "the path's end", "is": "a minimum", "energy_eV": -2.36, "lengths_Å": {"P145–Si11": 2.27, "H146–Si12": 1.49, "P145–H146": 3.77}, "stiff_vibrations_per_cm": [2164, 2345, 2361], "bonded_neighbours_Å": {"Si11": "P145 2.27, Si23 2.36, Si27 2.36, Si12 2.41", "Si12": "H146 1.49, Si28 2.36, Si24 2.36, Si11 2.41", "P145": "H148 1.42, H147 1.42, Si11 2.27", "H146": "Si12 1.49"}, "loewdin_charges_e": {"Si11": 0.14, "Si12": 0.17, "P145": 0.0, "H146": -0.04, "mean of all atoms": 0.04}, "gap_eV": {"r²SCAN+rVV10": 0.65, "HSE06-D3(BJ)": 1.03}, "dipole_e_Å": -0.27}]}, "structures": {"about": "Positions in Å of the reacting groups and the atoms that hold them, with the vacuum along +z. The slab is periodic in its plane, so two bonded atoms may be printed a cell apart. The minima and saddles are r²SCAN+rVV10's.", "the path's start": "Si11 8.55 7.69 14.75; Si12 10.91 7.68 15.32; Si23 7.81 5.67 13.77; Si24 11.42 5.88 13.81; Si27 7.81 9.70 13.76; Si28 11.41 9.48 13.81; P145 7.48 7.71 16.78; H146 7.74 6.63 17.64; H147 6.07 7.71 16.71; H148 7.74 8.82 17.60", "the saddle": "Si11 8.42 7.68 14.79; Si12 10.81 7.68 15.14; Si23 7.79 5.66 13.78; Si24 11.43 5.84 13.78; Si27 7.80 9.71 13.79; Si28 11.44 9.54 13.79; P145 8.43 7.56 17.07; H146 9.98 7.27 16.96; H147 7.32 7.08 17.82; H148 8.51 8.89 17.52", "the path's end": "Si11 8.33 7.68 14.98; Si12 10.74 7.68 14.99; Si23 7.80 5.71 13.80; Si24 11.43 5.79 13.75; Si27 7.80 9.66 13.79; Si28 11.42 9.57 13.75; P145 7.62 7.54 17.13; H146 11.31 7.68 16.37; H147 6.24 7.62 16.77; H148 7.73 8.94 17.37"}, "notes_on_the_results": {"doubts": ["In the adsorbed complex the molecule is bonded to Si8, outside the named site. So a value that counts from or to that complex isn't this site's own."]}, "run_times": ["relaxations with the learned potential PET-MAD and D3(BJ) (144 atoms): 27 s on 8 vCPUs (Intel Xeon).", "r²SCAN+rVV10 relaxation in our DFT code, with the learned potential PET-MAD choosing the steps, 7 runs (144 to 148 atoms): 50 to 329 s each on 16 vCPUs (AMD EPYC, Intel Xeon).", "r²SCAN+rVV10 single point in our DFT code, with a search for lower electronic states, 10 runs (144 to 148 atoms): 141 to 193 s each on 16 vCPUs (AMD EPYC).", "search for the step's paths with the learned potential PET-MAD and D3(BJ), 2 runs (148 to 162 atoms): 3,268 to 3,581 s each on 16 vCPUs (AMD EPYC).", "r²SCAN+rVV10 relaxation of a molecule in our DFT code, with the learned potential PET-MAD choosing the steps, 2 runs (4 atoms): 12 to 22 s each on 8 vCPUs (AMD EPYC).", "r²SCAN+rVV10 single point of a molecule in our DFT code, with a search for lower electronic states (4 atoms): 16 s on 8 vCPUs (AMD EPYC).", "r²SCAN+rVV10 search for saddles and their ends in our DFT code, with the learned potential PET-MAD choosing the steps (148 atoms): 932 s on 16 vCPUs (AMD EPYC).", "rev-vdW-DF2 single point of a molecule in our DFT code, with a search for lower electronic states (4 atoms): 9 s on 8 vCPUs (AMD EPYC).", "RPBE single point of a molecule in our DFT code, with a search for lower electronic states (4 atoms): 6 s on 8 vCPUs (AMD EPYC).", "HSE06-D3(BJ) single point of a molecule in our DFT code, with a search for lower electronic states (4 atoms): 10 s on 8 vCPUs (AMD EPYC).", "rev-vdW-DF2 single point in our DFT code, with a search for lower electronic states (144 atoms): 53 s on 16 vCPUs (AMD EPYC).", "RPBE single point in our DFT code, with a search for lower electronic states (144 atoms): 45 s on 16 vCPUs (AMD EPYC).", "HSE06-D3(BJ) single point in our DFT code, with a search for lower electronic states (144 atoms): 19 s on one H200.", "rev-vdW-DF2 single points on 3 structures in our DFT code, with a search for lower electronic states (148 atoms): 237 s on 16 vCPUs (AMD EPYC).", "RPBE single points on 3 structures in our DFT code, with a search for lower electronic states (148 atoms): 210 s on 16 vCPUs (AMD EPYC).", "HSE06-D3(BJ) single points on 3 structures in our DFT code, with a search for lower electronic states (148 atoms): 62 s on one H200.", "r²SCAN+rVV10 force constants by finite differences in our DFT code, 4 runs (144 to 148 atoms): 432 to 809 s each on 16 vCPUs (AMD EPYC).", "r²SCAN+rVV10 force constants by finite differences in our DFT code (4 atoms): 36 s on 8 vCPUs (AMD EPYC)."]}